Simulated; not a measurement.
{"formula": "KCe(SO4)2·H2O", "space_group": "P2_1/c", "property": "electric field gradients and quadrupole couplings", "method": {"name": "r²SCAN+U (U = 1 eV on Ce)", "program": "dft", "known_error": "In our tests on 74 crystals, none a known magnet or with a U, 83 quadrupole couplings lay typically 10% from the measured ones, but small ones can be far off, and in four salts with nearly degenerate d orbitals Fe's Mössbauer splittings were mostly 1.6 to 3 times too large."}, "notes": ["The gradients are for atoms at rest. Vzz is the tensor's principal value of largest size. A coupling is the size of eQVzz/h, for the isotope's tabulated quadrupole moment Q (Stone, IAEA, INDC(NDS)-0833, 2021). A site's number counts its element's sites in the structure's order.", "Spin–orbit coupling is left out, which can move the gradients at and beside Ce. In our tests it moved some heavy elements' by next to nothing, and Bi's in Bi₂Se₃ by over half.", "The gradients are those of the magnetic state, whose order, uneven filling of the orbitals or slight distortion can give a site a gradient or an asymmetry that the structure's symmetry forbids. Where it makes a site's atoms differ, the largest is given. An NQR line leaves out the hyperfine field of that order, which would split it.", "Our tests had no ²H. Where water or a CH₃, NH₃ or NH₄ group turns, a measured coupling is an average, and can be far smaller.", "The remaining notes are on the crystal's structure and ground state.", "In our tests on UO₂, CeO₂ and CeF₃, the gap in r²SCAN+U was about 1 to 3 eV too narrow (against the measured gaps in Chen and Kaltsoyannis, J. Phys. Chem. C 126, 11426, 2022; Lukens et al., Chemical Science, 2023; and Itoh et al., Journal of Luminescence, 2009).", "r²SCAN+U can choose the wrong magnetic order, or give one to a crystal that really has none."], "caution": "Some of these results are doubtful; see the notes after them.", "structure": {"cell": {"a": 10.151, "b": 8.525, "c": 10.329, "beta": 118.29}, "sites": [["K", "4e", 0.2153, 0.183, 0.1916], ["Ce", "4e", 0.2654, 0.6625, 0.0387], ["H", "4e", 0.2701, 0.5129, 0.4219], ["H", "4e", 0.3975, 0.0125, 0.0826], ["S", "4e", 0.0444, 0.6318, 0.1766], ["S", "4e", 0.4827, 0.689, 0.8939], ["O", "4e", 0.0447, 0.7458, 0.068], ["O", "4e", 0.064, 0.7117, 0.3108], ["O", "4e", 0.0998, 0.0483, 0.3869], ["O", "4e", 0.172, 0.5227, 0.2115], ["O", "4e", 0.3003, 0.5373, 0.5246], ["O", "4e", 0.3326, 0.6142, 0.83], ["O", "4e", 0.4049, 0.0833, 0.6103], ["O", "4e", 0.4724, 0.6709, 0.3037], ["O", "4e", 0.4765, 0.2354, 0.454]], "relaxed_in": "r²SCAN+U (U = 1 eV on Ce)", "starting_structure": "a measured one from the Crystallography Open Database"}, "values": {"sites": {"K": {"Vzz_1e21_V_per_m2": -1.68, "asymmetry": 0.23, "Vzz_axis": "at 35° to its shortest bond (to O)", "isotope": "39K", "quadrupole_coupling_size_MHz": 2.45, "highest_NQR_line_MHz": 1.24}, "Ce": {"Vzz_1e21_V_per_m2": null}, "H1": {"Vzz_1e21_V_per_m2": 3.63, "asymmetry": 0.12, "isotope": "2H", "quadrupole_coupling_size_MHz": 0.251, "highest_NQR_line_MHz": 0.196}, "H2": {"Vzz_1e21_V_per_m2": 3.62, "asymmetry": 0.12, "isotope": "2H", "quadrupole_coupling_size_MHz": 0.25, "highest_NQR_line_MHz": 0.195}, "S1": {"Vzz_1e21_V_per_m2": 0.54, "asymmetry": 0.82, "isotope": "33S", "quadrupole_coupling_size_MHz": 0.902, "highest_NQR_line_MHz": 0.499}, "S2": {"Vzz_1e21_V_per_m2": -0.49, "asymmetry": 0.75, "isotope": "33S", "quadrupole_coupling_size_MHz": 0.821, "highest_NQR_line_MHz": 0.448}, "O1": {"Vzz_1e21_V_per_m2": 12.8, "asymmetry": 0.13, "isotope": "17O", "quadrupole_coupling_size_MHz": 7.9, "highest_NQR_line_MHz": 2.36}, "O2": {"Vzz_1e21_V_per_m2": 13.4, "asymmetry": 0.07, "isotope": "17O", "quadrupole_coupling_size_MHz": 8.26, "highest_NQR_line_MHz": 2.48}, "O3": {"Vzz_1e21_V_per_m2": 13.5, "asymmetry": 0.08, "isotope": "17O", "quadrupole_coupling_size_MHz": 8.37, "highest_NQR_line_MHz": 2.51}, "O4": {"Vzz_1e21_V_per_m2": 12.9, "asymmetry": 0.16, "isotope": "17O", "quadrupole_coupling_size_MHz": 7.98, "highest_NQR_line_MHz": 2.38}, "O5": {"Vzz_1e21_V_per_m2": -13.5, "asymmetry": 0.8, "isotope": "17O", "quadrupole_coupling_size_MHz": 8.39, "highest_NQR_line_MHz": 2.29}, "O6": {"Vzz_1e21_V_per_m2": 12.7, "asymmetry": 0.13, "isotope": "17O", "quadrupole_coupling_size_MHz": 7.85, "highest_NQR_line_MHz": 2.35}, "O7": {"Vzz_1e21_V_per_m2": 13.3, "asymmetry": 0.06, "isotope": "17O", "quadrupole_coupling_size_MHz": 8.25, "highest_NQR_line_MHz": 2.47}, "O8": {"Vzz_1e21_V_per_m2": 13.0, "asymmetry": 0.29, "isotope": "17O", "quadrupole_coupling_size_MHz": 8.03, "highest_NQR_line_MHz": 2.37}, "O9": {"Vzz_1e21_V_per_m2": 12.7, "asymmetry": 0.18, "isotope": "17O", "quadrupole_coupling_size_MHz": 7.88, "highest_NQR_line_MHz": 2.35}}}, "ground_state": {"method": "r²SCAN+U", "program": "dft", "energy_above_hull_meV_per_atom": 3, "magnetic_order": "ferromagnetic", "kind_of_order_is_decided_in_this_method": false}, "notes_on_the_results": {"notes": ["In 10²¹ V/m², Vzz comes out as −7.46 (asymmetry 0.38) at Ce. That isn't given as a value, since the f shell may be partly filled, and this calculation can't be relied on for which of its orbitals are filled.", "Where the asymmetry is near 1, Vzz's sign and axis say little.", "The remaining notes are on the crystal's structure and ground state.", "The magnetic order is undecided, since the lowest states are too close to rank with confidence.", "The electrons with a U may settle in several states, and this is the lowest that a search found in this cell."]}, "run_times": {"this_property": ["r²SCAN+U single point with electric field gradients (60 atoms, 60 k-points, spin-polarised): 4.6 min on 16 vCPUs (AMD EPYC)."]}}